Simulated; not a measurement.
{"formula": "TlCd2NpO6", "space_group": "R3", "property": "effective masses", "method": {"name": "r²SCAN without spin–orbit coupling or phonons, as the bare bands' conductivity masses, averaged over each edge's carriers at 300 K", "program": "The DFT code and BoltzTraP2 26.3.1"}, "notes": ["A carrier's mass is the harmonic mean over directions.", "The distance to the next band is the least at one k-point, among the states within 0.1 eV of the edge.", "A density-of-states mass gives the effective density of states at 300 K, and can lie under the conductivity mass where a band isn't parabolic.", "Values are capped at 50 mₑ. A heavier mass is only rough, and the interpolation's noise can make it far too light.", "In reality an actinide's 5f bands are much changed by spin–orbit coupling and by correlation, which are left out, so the figures for any edge that is made of them are only a rough guide.", "Coordinates of k are in the reciprocal axes of the conventional cell.", "The remaining notes are on the crystal's structure and ground state.", "Where empty 5f levels set the gap, that in r²SCAN can be far narrower than a hybrid functional's, and we haven't tested it against measurement.", "With spin–orbit coupling a gap in r²SCAN is usually too narrow, so it needn't be nearer the real one than the gap without."], "caution": "Some of these results are doubtful; see the notes after them.", "values": {"electron_mass_mₑ": "over 50", "electron_masses_by_direction_mₑ": {"in the ab plane": "over 50", "along c": "over 50"}, "electron_density_of_states_mass_mₑ": 39, "effective_density_of_conduction_states_at_300_K_per_cm3": 6e+21, "conduction_bottom_at": "Γ", "distance_to_the_next_conduction_band_eV": 0.69, "hole_mass_mₑ": 4.5, "hole_masses_by_direction_mₑ": {"in the ab plane": 4.2, "along c": 5.4}, "hole_density_of_states_mass_mₑ": 12, "effective_density_of_valence_states_at_300_K_per_cm3": 1e+21, "valence_top_at": "zone-boundary point k = (0.5, 0, 0.5)", "distance_to_the_next_valence_band_eV": 0.68}, "structure": {"cell": {"a": 5.816, "c": 15.953}, "sites": [["Tl", "3a", 0, 0, 0], ["Cd", "3a", 0, 0, 0.2057], ["Cd", "3a", 0, 0, 0.7299], ["Np", "3a", 0, 0, 0.5269], ["O", "9b", 0.013, 0.3063, 0.461], ["O", "9b", 0.0911, 0.7159, 0.2734]], "relaxed_in": "r²SCAN", "starting_structure": "a calculated one from the Alexandria database"}, "ground_state": {"method": "r²SCAN", "program": "dft", "energy_above_hull_meV_per_atom": 138, "magnetic_order": "none"}, "notes_on_the_results": {"notes": ["Electrons, whose edge lies at Γ: 220 mₑ in the ab plane and 720 along c, with a harmonic mean of 280. Their density-of-states mass, with all bands and valleys, is 38.6 mₑ. At the edge's own wavevector, the next band lies 0.70 eV higher. Among the states within 0.1 eV of the edge, that vertical distance falls to about 0.69 eV.", "With spin–orbit coupling the conduction bottom is at a point near k = (0, 0, 0.75), so the electrons' masses may differ from these.", "The gap of these bands, 0.66 eV, is well under HSE06's with spin–orbit coupling, 1.73, so their edges may be other states than the real ones, or have other shapes."], "on_the_method": {"known_error": "We have no test on bands as narrow as its electrons' and holes', whose masses depend strongly on the functional, and whose real carriers often hop as small polarons."}}, "run_times": {"this_property": ["r²SCAN single point with band energies, 2 runs (10 atoms, 162 k-points): 27 s (bands at 1 k-point) and 46 s (bands at 60 k-points) on 4 vCPUs (Intel Xeon).", "r²SCAN single point with band energies, 3 runs (10 atoms, 162 k-points): from 20 s (bands at 320 k-points) to 22 s (bands at 292 k-points) on 16 vCPUs (Intel Xeon), summing to 63 s.", "BoltzTraP2, band interpolation and Boltzmann transport (10 atoms, 2 bands, 312 irreducible k-points): 3 s on 4 vCPUs (Intel Xeon).", "Together these used 22 vCPU-minutes."]}}